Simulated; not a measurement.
{"formula": "ZrCo4Ge2", "space_group": "P4_2/mnm", "property": "magnetic moments under pressure", "method": {"name": "r²SCAN, from cells of slightly less and more volume with the shape and atoms relaxed, at 0 K", "program": "dft", "known_error": "In our tests of r²SCAN on three strongly magnetic metals, the net moment's fall with pressure was within 12% of the measured one in two of them, but three times too small in YFe₂, and in 29 crystals whose d ln m/d ln V was 1 or more, another meta-GGA found no magnetic order in half, and typically differed by a factor of two in the rest."}, "notes": ["The remaining notes are on the crystal's structure and ground state.", "r²SCAN puts the magnetic metals Cr, Fe and Co too low in energy beside many of their compounds, so one that has been made can seem unstable, most of all where that element is among its competing phases.", "r²SCAN can give a metal moments that are too large, or that the real one lacks, and can choose the wrong order."], "values": {"log_moment_slope_with_log_volume": 0.94, "hydrostatic_bulk_modulus_GPa": 172}, "structure": {"cell": {"a": 6.967, "c": 3.867}, "sites": [["Zr", "2a", 0, 0, 0], ["Co", "8i", 0.1443, 0.5952, 0], ["Ge", "4f", 0.288, 0.288, 0]], "relaxed_in": "r²SCAN", "starting_structure": "a calculated one from the Alexandria database"}, "ground_state": {"method": "r²SCAN", "program": "dft", "energy_above_hull_meV_per_atom": 49, "magnetic_order": "ferromagnetic"}, "notes_on_the_results": {"notes": ["With 2% less and more volume (steps of 0.02 in ln V), and the shape and atoms relaxed, in the same magnetic order, the pressure changes by +3.58 and −3.29 GPa, which is a bulk modulus of 172 GPa. Each 1% of volume changes a by 0.34% and c by 0.33%.", "The integral of the spin density's size, which is 1.10 μB per atom, changes by −1.98% when squeezed and by +1.77% when stretched, so d ln m/d ln V is 0.94. The net moment changes by −0.116 and +0.096 μB per formula unit."]}, "run_times": {"this_property": ["r²SCAN relaxation in a fixed cell, 5 runs (14 atoms, 450 k-points, spin-polarised): from 32 s (3 steps) to 66 s (4 steps) on 16 vCPUs (Intel Xeon), summing to 3.9 min."]}}